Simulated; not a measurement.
{"formula": "Na3NpSb2Te6", "space_group": "C2/m", "property": "orbital make-up of the electronic states", "method": {"name": "r²SCAN+rVV10, with Löwdin's projections of the states", "program": "our DFT code", "known_error": "In our tests on 61 crystals, our DFT code and VASP agreed within 0.05 eV on a centre and 1 point on a share nine times in ten, but another choice of orbitals often changes a share by 10 to 60% of itself, and typically moves a centre by 0.1 eV, or by 0.3 for an early metal's d and 0.7 for a metal's p."}, "notes": ["Our DFT code projects the states on free atoms' orbitals, made orthogonal by Löwdin's method, and our own script averages over energy, so counts and shares are approximate.", "A shell's centre is the mean energy of the middle 80% of its filled states, over all its element's atoms, and its marks are the means around their 10% and 90% points. Its count includes its share of the bonds, so a formally empty shell has one too.", "Energies are from the valence-band top, and states are counted down to −12 eV, or −17 for Np 6d, Sb 5s, Sb 5p, Te 5s and Te 5p. A shell may have gaps between its marks, so its centre is a mean and needn't be a level. Weight in a distant band can pull a mark far out, and the centre too.", "In reality the 5f states of Np are much changed by spin–orbit coupling and by correlation, which are left out, so their figures are only a rough guide.", "The shares of the highest filled and the lowest empty state are means over any states that are degenerate with them. Those within 0.3 eV can differ, since a flatter band nearby can outweigh that state.", "The rest of the states lies in shells that aren't named, such as most elements' outer s, or in no orbital, as between the atoms. Most metals' empty p shells aren't projected on, so their neighbours' counts and shares take in part of that weight.", "The d shell of Np is wide enough to take in part of the neighbours' states, so its weight in the filled states can be too high.", "These states are calculated without spin–orbit coupling, which would split Sb 5p and Te 5p.", "The remaining notes are on the crystal's structure and ground state.", "A partly filled 5f shell has several states in r²SCAN, and a calculation can end in one that is up to 0.1 eV per atom above the lowest, with another gap and another ranking of the magnetic orders.", "The ground state's moments on neptunium are the spins alone, without the orbital moments that spin–orbit coupling brings. The real moments on neptunium, and their order, may be quite different, or they may vanish.", "Spin–orbit coupling, which is left out, splits the 5f bands of neptunium, and may change the band gap markedly.", "With moments on an open 5f shell, the gap in r²SCAN+rVV10 was typically one to two thirds of HSE06's in our tests, both without spin–orbit coupling, which may narrow them.", "r²SCAN+rVV10 can choose the wrong magnetic order, or give one to a crystal that really has none."], "values": {"filled_shells": {"Np 6d": {"electrons_per_atom": 2.0, "centre_eV": null, "lower_mark_eV": null, "upper_mark_eV": -0.9}, "Np 5f": {"electrons_per_atom": 4.2, "centre_eV": -0.4, "lower_mark_eV": -1.4, "upper_mark_eV": -0.1}, "Sb 5s": {"electrons_per_atom": 2.0, "centre_eV": -8.53, "lower_mark_eV": -11.9, "upper_mark_eV": -1.0}, "Sb 5p": {"electrons_per_atom": 2.6, "centre_eV": null, "lower_mark_eV": null, "upper_mark_eV": -2.3}, "Te 5s": {"electrons_per_atom": 1.8, "centre_eV": -10.66, "lower_mark_eV": -11.7, "upper_mark_eV": -8.2}, "Te 5p": {"electrons_per_atom": 4.6, "centre_eV": -2.09, "lower_mark_eV": -4.0, "upper_mark_eV": -0.8}}, "shares_within_0.3_eV_of_the_valence_band_top_percent": {"Np 5f": 71, "Te 5p": 24, "Sb 5s": 2, "Sb 5p": 1, "Np 6d": 1, "the rest": 1}, "shares_within_0.3_eV_of_the_conduction_band_bottom_percent": {"Sb 5p": 38, "Np 5f": 24, "Te 5p": 17, "Np 6d": 6, "Te 5s": 4, "the rest": 10}, "shares_of_the_highest_filled_state_percent": {"Np 5f": 67, "Te 5p": 30, "Sb 5p": 2, "the rest": 1}, "shares_of_the_lowest_empty_state_percent": {"Sb 5p": 52, "Te 5p": 19, "Np 6d": 8, "Te 5s": 4, "Np 5f": 3, "the rest": 14}}, "structure": {"cell": {"a": 7.679, "b": 13.302, "c": 7.879, "beta": 108.93}, "sites": [["Na", "2a", 0, 0, 0], ["Na", "4g", 0, 0.3328, 0], ["Np", "2d", 0, 0.5, 0.5], ["Sb", "4h", 0, 0.1671, 0.5], ["Te", "4i", 0.2381, 0, 0.7377], ["Te", "8j", 0.2491, 0.3292, 0.7359]], "relaxed_in": "r²SCAN+rVV10", "starting_structure": "a calculated one from the Alexandria database"}, "ground_state": {"method": "r²SCAN+rVV10", "program": "our DFT code", "energy_above_hull_meV_per_atom": null, "magnetic_order": "antiferromagnetic"}, "notes_on_the_results": {"notes": ["Part of Np 6d lies far down, among the s bands, which pull its lower mark down to −10.8 eV, and can pull its centre too, which comes out at −3.24 eV, so neither is given as a value.", "Part of Sb 5p lies far down, among the s bands, which pull its lower mark down to −8.9 eV, and can pull its centre too, which comes out at −3.86 eV, so neither is given as a value.", "The remaining notes are on the crystal's structure and ground state.", "The spins lie 7.7 Å or more apart and hardly couple, so they would be paramagnetic at all but the lowest temperatures.", "The f electrons can settle in several states here, and a plain start needn't reach the lowest. So after a first relaxation and search of the magnetic orders, our DFT code searched for it, on coarse settings and with no symmetry imposed. The r²SCAN+rVV10 structure and order were then found again, starting from that search's orbitals. A lower state may still exist, as in a larger cell. The crystal isn't compared with competing phases, since their orbitals weren't searched in that way. The ground state wasn't run with spin–orbit coupling, since such a run can't be started from chosen orbitals here."]}, "run_times": {"this_property": ["Our DFT code, r²SCAN+rVV10 single point with density of states (24 atoms, 36 k-points, 280-point k-mesh for the density of states, spin-polarised): 18 min on 16 vCPUs (Intel Xeon)."]}}